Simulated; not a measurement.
{"material": "amorphous Si₅₄N₄₆ at 2.952 g/cm³", "nominal_atomic_percent": {"N": 46.0, "Si": 54.0}, "how_its_cells_were_made": "Learned potentials (NEPs) cooled 6 melts of about 100 atoms (starting temperature 3500 to 4100 K) at 6.2 to 29 K/ps, at the stated density. Of several coolings of each, the amorphous one of lowest energy was annealed by the learned potential PET-MAD. The amorphous ones were 6 from NEP89. VASP, in r²SCAN+rVV10 without spin, then relaxed each glass's atoms at 0 K. Springs hindered gas molecules from forming while it was hot. The density is an input. So fast a quench leaves far more dangling bonds than a real film has, and the composition may really crystallise or unmix.", "cell": "Number 2 of 6. One cell's values scatter about the glass's.", "atoms_in_the_cell": {"N": 46, "Si": 54}, "structure": {"method": "A learned potential's quench, last relaxed in r²SCAN+rVV10 by our DFT code.", "cubic_cell_side_angstrom": 10.672, "positions_angstrom": {"N": [[9.15, 2.37, 3.93], [4.15, 6.25, 6.38], [9.11, 0.08, 10.11], [7.42, 9.34, 2.93], [6.68, 6.08, 7.68], [2.4, 7.66, 8.35], [7.59, 8.76, 8.59], [9.44, 5.04, 4.12], [5.51, 7.94, 1.77], [6.02, 4.78, 0.46], [8.35, 8.21, 0.5], [5.61, 7.3, 9.88], [3.71, 9.14, 10.19], [5.08, 8.66, 7.6], [8.32, 3.06, 9.0], [6.36, 1.94, 8.02], [1.05, 6.45, 6.25], [10.02, 7.76, 8.87], [6.42, 10.22, 5.33], [4.42, 4.95, 8.88], [5.19, 0.5, 2.98], [0.06, 3.86, 10.41], [8.32, 3.69, 1.58], [5.29, 3.81, 6.48], [8.78, 7.22, 6.53], [4.53, 1.29, 5.83], [0.45, 7.11, 0.15], [1.06, 9.67, 9.7], [2.0, 4.85, 7.76], [10.41, 1.83, 1.52], [9.73, 10.0, 7.44], [1.88, 1.21, 5.68], [7.8, 1.02, 1.87], [2.71, 1.02, 10.33], [0.14, 3.43, 6.08], [3.46, 2.46, 8.12], [8.04, 3.88, 6.24], [3.72, 9.42, 5.28], [6.35, 9.94, 0.33], [8.64, 5.6, 10.33], [6.57, 5.46, 4.76], [0.74, 1.35, 8.27], [6.57, 2.46, 4.28], [9.74, 5.12, 7.91], [3.06, 10.47, 7.76], [7.68, 6.31, 2.22]], "Si": [[6.28, 7.68, 8.38], [7.32, 7.96, 1.88], [2.55, 6.4, 7.17], [2.94, 5.73, 1.1], [7.98, 5.98, 3.85], [6.79, 2.4, 9.67], [2.06, 2.19, 4.22], [10.61, 1.63, 3.28], [9.42, 3.6, 5.06], [4.15, 4.74, 2.77], [3.01, 8.47, 3.98], [7.62, 2.51, 2.72], [10.55, 10.06, 2.8], [9.43, 4.34, 9.4], [0.48, 1.73, 6.56], [9.45, 7.13, 10.37], [0.93, 6.77, 1.75], [5.17, 8.62, 0.23], [2.21, 4.54, 3.96], [0.97, 7.97, 9.38], [6.53, 10.56, 1.99], [9.19, 0.55, 6.22], [4.88, 2.3, 7.18], [7.62, 5.13, 0.96], [7.91, 9.78, 4.59], [5.68, 0.98, 4.61], [7.96, 2.39, 7.42], [1.79, 3.98, 0.07], [5.16, 5.25, 7.39], [2.39, 10.08, 0.11], [1.54, 6.76, 4.64], [0.15, 4.88, 2.89], [9.35, 0.53, 1.16], [4.52, 7.08, 2.93], [9.05, 8.46, 7.72], [10.48, 10.65, 8.92], [5.32, 8.96, 5.89], [2.46, 1.16, 8.65], [7.84, 9.52, 10.14], [3.2, 0.2, 6.1], [2.99, 3.97, 8.81], [3.51, 1.08, 2.71], [3.24, 2.29, 0.75], [5.44, 3.27, 1.28], [5.32, 6.75, 5.05], [10.57, 7.93, 3.51], [3.59, 8.97, 8.44], [8.27, 5.64, 7.1], [2.13, 9.91, 2.37], [6.48, 3.85, 5.29], [0.51, 4.92, 6.96], [4.87, 5.8, 10.33], [8.74, 7.74, 4.91], [10.04, 3.48, 1.3]]}}, "density": {"method": "It's an input.", "g_per_cm3": 2.95}, "pressure": {"method": "The static pressure at that density, in r²SCAN+rVV10 by our DFT code.", "known_error": "It was within 1.5 GPa of VASP's in 19 films. It depends on the quench, and isn't a prediction of a deposited film's stress.", "gpa": 2.0}, "thermal_conductivity": {"method": "Calculated by the harmonic theory of Allen and Feldman, in r²SCAN+rVV10 without spin, by our plane-wave PAW DFT code. That relaxed the cell's atoms again at its volume, to 0.003 eV/Å, and found its force constants by perturbation theory, at 500 eV and the k-point (¼, ¼, ¼). They were interpolated to 4×4×4 wavevectors, with the long-ranged forces of the Born charges. A mode's diffusivity sums its couplings to the others by the heat flux, and we gave that sum's delta function a Gaussian's standard deviation of 1.6 meV, which is four spacings of the lower half of the modes. The modes have Bose–Einstein statistics, and the structure is frozen at every temperature. Anharmonicity, the long free paths of sound waves, any electrons' heat and a film's interfaces are left out.", "known_error": "It failed its check, and can read far too low. For 17 films of silicon nitride, silicon and carbon at room temperature, it gave a median 0.7 of the measured value, and 0.4 to 1.0 for eight in ten. It told them apart no better than one constant does. Hydrogenated silicon came out at a third of the measured value, and a bulk diamond-like carbon at under a tenth. Three carbon films read 0.8 to 1.5 at room temperature, and 0.4 to 0.9 at 100 K.", "cautions": ["Some of these results are doubtful; see the notes after them."], "at_300_k_w_per_m_k": 1.19, "along_x_y_and_z_at_300_k_w_per_m_k": [1.22, 1.21, 1.14], "by_temperature_w_per_m_k": {"100 K": 0.476, "150 K": 0.75, "200 K": 0.949, "250 K": 1.09, "300 K": 1.19, "400 K": 1.32, "500 K": 1.4, "600 K": 1.44}, "notes_on_the_results": {"cautions": ["In this cell, halving or doubling the Gaussian changes the value at 100 K by 18%."]}}, "dielectric_response": {"method": "Perturbation theory in r²SCAN+rVV10 by our DFT code, on a shifted 2×2×2 mesh, with the ions' part from the harmonic modes at Γ. One soft mode can dominate that part in a cell.", "known_error": "These weren't checked against measurements, and defect levels in a quenched cell's gap can inflate them. In 16 cells the electronic constant was a median 7% above that of a method in VASP, and the static one 11%.", "electronic_dielectric_constant": 7.16, "static_dielectric_constant": 12.5, "mean_born_charges_e": {"N": -2.88, "Si": 2.46}}, "run_times": ["r²SCAN+rVV10 relaxation, perturbation theory with a field and Allen–Feldman sums in our DFT code (100 atoms): 691 s on 16 vCPUs (AMD EPYC)."]}